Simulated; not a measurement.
{"formula": "Zr2Ru5ZnSi2", "space_group": "P4/mbm", "property": "relaxed structure and formation energy", "method": {"name": "r²SCAN", "program": "dft", "known_error": "On alloys and other crystals with few anions or none in our tests, it missed measured formation enthalpies by 0.05 eV per atom and volumes by 1.5% on average. Its competing phases and elements may have used any of our builds. Put on one zero, their energies agreed within 0.13 meV per atom in nine of ten, but about one magnetic run in fifty ended in another state."}, "notes": ["A learned potential took the relaxation's first steps, and DFT finished it. No distortion of lower symmetry was looked for, except any that an order of spins or orbitals brings, so the crystal may be unstable against one.", "The hull is built from a list of measured and predicted phases of these elements, in the same method. Most of those were relaxed by a learned potential and then loosely by DFT, which in a few left the potential's cell as it was.", "In our tests the cohesive energies of 22 transition metals missed by 0.4 eV per atom on average, and a compound carries its elements' errors in proportion.", "The states at the Fermi level are averaged over about 0.1 eV.", "A label such as Ru1 counts that element's sites, in the structure's order.", "Our list of phases has no other structure of this formula, so none was compared."], "caution": "Some of these results are doubtful; see the notes after them.", "values": {"formation_energy_eV_per_atom": -0.641, "energy_above_hull_meV_per_atom": 25, "cohesive_energy_eV_per_atom": 6.01, "band_gap_eV": 0.0, "states_at_fermi_level_per_eV_per_atom": 0.48, "unenhanced_sommerfeld_coefficient_mJ_per_K2_per_mol_of_atoms": 1.14, "density_g_per_cm3": 8.97, "volume_Å3_per_atom": 14.98, "magnetic_order": "none", "dimensions_of_bonding": 3, "is_polar": false, "nearest_neighbours_Å": {"Ru–Si": 2.33, "Ru–Zn": 2.65, "Zr–Si": 2.71}, "neighbours": {"Zr": "3 Si (1 at 2.71 and 2 at 2.94 Å), 10 Ru (2 at 2.85, 4 at 3.01 and 4 at 3.03 Å) and 2 Zr at 3.22 Å", "Ru1": "4 Si at 2.39 Å, 4 Zr at 2.85 Å and 4 Ru at 2.89 Å", "Ru2": "2 Si at 2.33 Å (87° apart), 2 Zn at 2.65 Å, 4 Ru (1 at 2.89, 2 at 2.97 and 1 at 3.09 Å) and 4 Zr (2 at 3.01 and 2 at 3.03 Å)", "Zn": "8 Ru at 2.65 Å [cube]", "Si": "6 Ru (4 at 2.33 and 2 at 2.39 Å) and 3 Zr (1 at 2.71 and 2 at 2.94 Å)"}, "shortest_distances_of_other_pairs_Å": {"Zn–Zn": 3.22, "Si–Si": 3.22, "Zr–Zn": 3.57, "Zn–Si": 3.79}, "lowest_mixture_of_other_formulas": [{"formula": "Zr3Ru5Si2", "space_group": "P4/mbm", "share_of_atoms": 0.5, "formation_energy_eV_per_atom": -0.8, "structure_is_from": "Alexandria"}, {"formula": "ZrRu4Si2", "space_group": "Pnma", "share_of_atoms": 0.35, "formation_energy_eV_per_atom": -0.696, "structure_is_by_analogy": true}, {"formula": "RuZn3", "space_group": "I4/mmm", "share_of_atoms": 0.133, "formation_energy_eV_per_atom": -0.175, "structure_is_from": "the Materials Project"}, {"formula": "Ru", "share_of_atoms": 0.017}], "energy_above_that_mixture_meV_per_atom": 25}, "structure": {"cell": {"a": 9.644, "c": 3.22}, "sites": [["Zr", "4g", 0.1725, 0.6725, 0], ["Ru", "2c", 0, 0.5, 0.5], ["Ru", "8j", 0.0657, 0.2077, 0.5], ["Zn", "2a", 0, 0, 0], ["Si", "4g", 0.3709, 0.8709, 0]], "relaxed_in": "r²SCAN", "before_relaxation": {"source": "a calculated one from the Alexandria database", "space_group": "P4/mbm", "cell": {"a": 9.67, "c": 3.278}, "sites": [["Zr", "4g", 0.1726, 0.6726, 0], ["Ru", "2c", 0, 0.5, 0.5], ["Ru", "8j", 0.0663, 0.2076, 0.5], ["Zn", "2a", 0, 0, 0], ["Si", "4g", 0.3718, 0.8718, 0]]}}, "notes_on_the_results": {"notes": ["In a separate calculation of its elastic constants at 0 K, a strain lowered the structure's energy, so it came out mechanically unstable. These values are for it undistorted.", "The formation energy is relative to ω-Zr (lower in r²SCAN than its usual form), hcp Ru, hcp Zn and diamond Si.", "No lower state came from starting with parallel or opposed spins."]}, "run_times": {"relaxation_and_ground_state": ["The learned potential PET-MAD, first guess at the structure, which DFT may not use (20 atoms): 12 s on 4 vCPUs (AMD EPYC).", "r²SCAN single point, 6 runs (20 atoms): from 14 s (108 k-points, light settings) to 41 s (108 k-points, spin-polarised, light settings) on 4 vCPUs (Intel Xeon), summing to 3.0 min.", "r²SCAN single point, 6 runs: from 8 s (20 atoms, 288 k-points) to 38 s (20 atoms, 108 k-points, spin-polarised, light settings) on 16 vCPUs, summing to 2.2 min.", "r²SCAN relaxation, 2 runs (20 atoms): 15 s (126 k-points, 6 steps) and 15 s (288 k-points, 4 steps) on 16 vCPUs (AMD EPYC).", "r²SCAN single point with band energies (20 atoms, 144 k-points, bands at 108 k-points): 39 s on 16 vCPUs (Intel Xeon).", "Together these used 67 vCPU-minutes."]}}